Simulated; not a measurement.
{"material": "amorphous Al₃₂Ge₇Te₆₁ oxide", "nominal_atomic_percent": {"Al": 11.27, "Ge": 2.46, "O": 64.79, "Te": 21.48}, "how_its_cells_were_made": "The learned potential PET-MAD-S 1.6 cooled 6 melts of about 100 atoms (starting temperature 3100 to 3400 K) at 69 to 75 K/ps, with its pressure corrected to DFT's, to 45% of their starting temperature, and then to 300 K in a few ps. VASP, in r²SCAN+rVV10 without spin, then relaxed each glass's atoms and volume at 0 K. Springs kept the hot anions from pairing. So fast a quench leaves more disorder than a real glass has, and the composition may really crystallise or unmix.", "cell": "Number 2 of 6. One cell's values scatter about the glass's.", "atoms_in_the_cell": {"Al": 10, "Ge": 3, "O": 63, "Te": 21}, "structure": {"method": "A learned potential's quench, last relaxed in r²SCAN+rVV10 by our DFT code.", "cubic_cell_side_angstrom": 11.289, "positions_angstrom": {"Al": [[9.41, 0.18, 8.74], [0.37, 4.19, 9.48], [0.7, 7.81, 6.9], [6.59, 0.22, 0.92], [8.72, 7.22, 3.88], [1.07, 10.3, 1.41], [1.04, 0.4, 4.45], [9.01, 6.01, 10.01], [4.04, 6.03, 7.15], [1.63, 2.61, 0.62]], "Ge": [[1.12, 4.66, 6.54], [6.38, 5.24, 0.44], [5.71, 8.2, 5.81]], "O": [[10.12, 4.48, 10.37], [7.97, 7.72, 2.23], [6.88, 3.16, 3.67], [2.21, 10.37, 4.39], [5.06, 7.99, 2.12], [8.38, 2.75, 0.66], [4.34, 2.51, 8.82], [0.27, 6.19, 6.52], [5.82, 3.77, 10.89], [1.11, 5.78, 9.43], [10.9, 11.26, 7.85], [8.07, 0.32, 7.63], [0.17, 0.02, 2.66], [9.86, 2.41, 2.79], [4.64, 9.37, 7.09], [6.91, 9.64, 6.08], [0.13, 6.34, 0.82], [2.35, 8.42, 6.45], [6.71, 7.58, 4.38], [6.85, 1.01, 10.65], [2.75, 9.86, 0.8], [6.89, 9.76, 0.86], [1.33, 1.33, 6.0], [2.89, 6.85, 0.92], [4.82, 0.26, 1.24], [1.0, 8.36, 8.53], [3.56, 7.11, 8.45], [9.1, 9.11, 4.07], [1.69, 3.8, 2.04], [11.14, 2.51, 0.54], [2.81, 4.86, 6.71], [5.85, 5.11, 2.1], [9.08, 10.07, 9.75], [9.12, 0.01, 0.98], [11.27, 9.95, 0.04], [7.0, 0.84, 2.54], [5.35, 6.43, 11.0], [0.9, 4.04, 4.84], [8.88, 5.59, 8.21], [8.19, 5.42, 3.72], [9.45, 1.65, 9.65], [10.21, 7.39, 10.06], [0.8, 8.73, 2.31], [4.9, 3.0, 5.73], [5.19, 4.92, 7.92], [1.81, 0.79, 0.78], [6.84, 0.87, 5.32], [7.67, 7.3, 9.82], [4.68, 9.34, 4.61], [6.43, 7.31, 7.27], [2.45, 10.85, 7.75], [10.58, 0.09, 4.97], [10.38, 6.73, 3.35], [6.57, 9.68, 8.8], [1.69, 3.28, 10.23], [1.99, 1.66, 3.57], [4.41, 6.94, 5.68], [8.07, 5.36, 0.12], [7.24, 4.51, 6.19], [11.21, 8.83, 5.76], [8.9, 6.93, 5.76], [0.31, 3.7, 7.76], [3.55, 2.47, 0.29]], "Te": [[1.23, 0.97, 7.8], [9.44, 9.51, 0.19], [3.2, 8.98, 8.29], [9.08, 5.19, 6.39], [9.95, 3.77, 1.15], [3.46, 0.21, 11.29], [7.76, 8.24, 8.25], [3.88, 3.74, 10.16], [0.8, 7.36, 10.36], [4.28, 7.88, 0.36], [6.4, 5.03, 3.95], [9.68, 9.86, 5.68], [5.87, 1.56, 3.93], [0.74, 6.88, 2.53], [5.87, 3.32, 7.27], [2.37, 3.44, 3.75], [9.57, 0.57, 2.84], [6.66, 8.96, 2.69], [2.94, 8.68, 4.57], [7.85, 2.51, 10.14], [6.31, 10.96, 7.3]]}}, "density": {"method": "The volume that VASP's r²SCAN+rVV10 gave after the learned potential's quench.", "known_error": "It was 4% from the measured density (root mean square) in 45 oxide glasses and dense films.", "g_per_cm3": 4.82}, "thermal_conductivity": {"method": "Calculated by the harmonic theory of Allen and Feldman, in r²SCAN+rVV10 without spin, by our plane-wave PAW DFT code. That relaxed the cell's atoms again at its volume, to 0.003 eV/Å, and found its force constants by perturbation theory, at 500 eV and Γ. They were interpolated to 4×4×4 wavevectors, with the long-ranged forces of the Born charges. A mode's diffusivity sums its couplings to the others by the heat flux, and we gave that sum's delta function a Gaussian's standard deviation of 1.1 meV, which is four spacings of the lower half of the modes. The modes have Bose–Einstein statistics, and the structure is frozen at every temperature. Anharmonicity, the long free paths of sound waves, any electrons' heat and a film's interfaces are left out.", "known_error": "It usually reads low, and it failed its check on films. For about 55 bulk oxide glasses at room temperature, it gave a median 0.8 of the measured value, and 0.65 to 1.1 for eight in ten. About a quarter of those were measured as diffusivities, which we multiplied by our own heat capacities. For 19 oxide and nitride films the median was 0.8 too, but that range was 0.5 to 1.6, and it predicted the changes between one laboratory's films no better than assuming none. In–Zn and In–Ga–Zn oxides read 0.45 to 0.75, and no oxide of Hf or Zr could be checked. Other temperatures are nearly unchecked, and the cold values can be much lower still, as Si₃N₄'s was at 100 K.", "at_300_k_w_per_m_k": 0.514, "along_x_y_and_z_at_300_k_w_per_m_k": [0.539, 0.485, 0.519], "by_temperature_w_per_m_k": {"100 K": 0.293, "150 K": 0.38, "200 K": 0.44, "250 K": 0.483, "300 K": 0.514, "400 K": 0.555, "500 K": 0.579, "600 K": 0.593}}, "dielectric_response": {"method": "Perturbation theory in r²SCAN+rVV10 by our DFT code, on a shifted 2×2×2 mesh, with the ions' part from the harmonic modes at Γ. One soft mode can dominate that part in a cell.", "known_error": "These weren't themselves checked against measurements. In 356 oxide cells both constants were a median 2% above those of a method in VASP, whose static constant erred by about 25% against measured oxides. That one was 1.6 to 1.8 times too high for five of nine films with much La or Zr, and only 0.4 to 0.6 of the four highest measured constants, those of Nb₂O₅, SrTa₂O₆, LaLuO₃ and a bismuth borate.", "electronic_dielectric_constant": 3.76, "static_dielectric_constant": 14.8, "mean_born_charges_e": {"Al": 3.16, "Ge": 3.73, "O": -1.97, "Te": 3.88}}, "run_times": ["r²SCAN+rVV10 relaxation, perturbation theory with a field and Allen–Feldman sums in our DFT code (97 atoms): 626 s on 16 vCPUs (AMD EPYC)."]}